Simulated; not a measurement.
{"formula": "K2PtBr6", "space_group": "C2/m", "property": "spin–orbit splittings at the band edges", "method": {"name": "r²SCAN with spin–orbit coupling", "program": "dft", "known_error": "In our tests on 11 semiconductors with no atom heavier than tellurium, r²SCAN's split-off energies were typically 5% under the measured ones (in Carrier and Wei, arXiv:cond-mat/0403409), while its gaps are usually too narrow, and its spin splittings have had only one test against measurement (Sakano et al., arXiv:1205.3005)."}, "notes": ["The bands, and so the gap, were made self-consistent with spin–orbit coupling, with no atom moved.", "The crystal has an inversion, which with time reversal keeps every level twofold, so no band's spins are split.", "Coordinates of k are in the reciprocal axes of the conventional cell.", "The remaining notes are on the crystal's structure and ground state.", "In our tests on compounds of Rh, Ir, Pd, Pt or Au with oxygen or a halogen, the gap in r²SCAN+rVV10 was typically 30 to 50% narrower than HSE06's, which may itself be too wide."], "caution": "Some of these results are doubtful; see the notes after them.", "structure": {"cell": {"a": 12.329, "b": 7.224, "c": 7.405, "beta": 126.14}, "sites": [["K", "4i", 0.2489, 0, 0.7436], ["Pt", "2a", 0, 0, 0], ["Br", "4i", 0.2463, 0, 0.2928], ["Br", "8j", 0.0265, 0.2416, 0.7904]], "relaxed_in": "r²SCAN+rVV10", "starting_structure": "a calculated one from the Open Quantum Materials Database"}, "values": {"r²SCAN_gap_without_the_coupling_eV": 1.45, "r²SCAN_gap_with_the_coupling_eV": 1.42, "valence_top_at": "Γ", "conduction_bottom_at": "zone-boundary point k = (1, 0, 0)", "valence_spin_splitting_meV": 0, "valence_spin_splitting_coefficient_α_eV_Å": 0, "conduction_spin_splitting_meV": 0, "conduction_spin_splitting_coefficient_α_eV_Å": 0}, "ground_state": {"method": "r²SCAN+rVV10", "program": "dft", "energy_above_hull_meV_per_atom": 0, "magnetic_order": "none"}, "notes_on_the_results": {"notes": ["Without the coupling, the valence edge at Γ has three levels within 104 meV. With it, the second pair of levels there lies 65 meV lower than the first, and the third 219 meV lower. The closest fit to one threefold level has a split-off energy of 171 meV. That doesn't count as a value, since without the coupling another level lies only 229 meV beyond them, and may be among those pairs.", "Without the coupling, the conduction edge isn't a threefold level that lies clear of the other bands, so it gets no split-off energy."]}, "run_times": {"this_property": ["r²SCAN single point, 2 runs (9 atoms): 9 s (45 k-points) and 17 s (144 k-points) on 4 vCPUs (Intel Xeon).", "r²SCAN single point with band energies, 2 runs (9 atoms, 45 k-points): 18 s (bands at 25 k-points) and 29 s (bands at 77 k-points) on 4 vCPUs (Intel Xeon).", "r²SCAN+SOC single point with band energies (9 atoms, 45 k-points, with a search for the band edges over many further k-points): 21 s on 16 vCPUs (Intel Xeon).", "Together these used 10 vCPU-minutes."]}}